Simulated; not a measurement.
{"formula": "BaCePd2As2", "space_group": "P-3m1", "property": "band gap", "method": {"name": "HSE06, without phonons or spin–orbit coupling", "program": "dft", "known_error": "In our tests HSE06 closed several narrow gaps, of up to 0.3 eV, and an optical one of 0.75 eV. A zero can also be false where the real crystal has a lower symmetry."}, "notes": ["The run keeps the crystal's symmetry, so it could miss a gap that needs orbitals or charges to order.", "The remaining notes are on the crystal's structure and ground state.", "r²SCAN leaves the 4f electron of trivalent Ce at the Fermi level, which can make an insulator a metal. A partly filled 4f shell has several states in r²SCAN, and a calculation can end in one that is up to 0.1 eV per atom above the lowest.", "r²SCAN can give a metal moments that are too large, or that the real one lacks, and can choose the wrong order."], "caution": "The crystal's structure or ground state is in some doubt; see the notes after the results.", "structure": {"cell": {"a": 4.38, "c": 8.571}, "sites": [["Ba", "1a", 0, 0, 0], ["Ce", "1b", 0, 0, 0.5], ["Pd", "2d", "1/3", "2/3", 0.2738], ["As", "2d", "1/3", "2/3", 0.7212]], "relaxed_in": "r²SCAN", "starting_structure": "a calculated one from the Alexandria database"}, "values": {"band_gap_eV": 0.0, "sizes_of_the_largest_moments_within_atomic_spheres_μB": {"Ce": 0.99}}, "ground_state": {"method": "r²SCAN", "program": "dft", "energy_above_hull_meV_per_atom": 0, "band_gap_eV": 0.0, "magnetic_order": "antiferromagnetic", "kind_of_order_is_decided_in_this_method": false}, "notes_on_the_results": {"notes": ["The remaining notes are on the crystal's structure and ground state.", "The magnetic order is undecided, since the lowest states are too close to rank with confidence.", "In its magnetic order, a distortion strains the crystal by up to 0.4%, which is averaged out in the structure that is given."]}, "run_times": {"this_property": ["HSE06 single point with band energies, 2 runs (12 atoms, 48 k-points, bands at 9 k-points, spin-polarised): 19 to 53 min each on 16 vCPUs (Intel Xeon).", "PBEsol+U single point, with its SCF unconverged (12 atoms, 10 k-points, spin-polarised): 59 s on 4 vCPUs (Intel Xeon).", "PBEsol+U single point, 2 runs (12 atoms, 10 k-points, spin-polarised): 17 s to 2.0 min each on 4 vCPUs (Intel Xeon).", "PBEsol+U search for the lowest filling of the orbitals (12 atoms, 10 k-points, spin-polarised, light settings): 34 s on 4 vCPUs (Intel Xeon).", "Together these used 19 vCPU-hours."]}}